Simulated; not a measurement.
{"formula": "TlPbI3", "space_group": "Cmcm", "property": "relaxed structure and ground state", "method": {"name": "RPBE", "program": "dft", "in_general": "The crystal is relaxed with density functional theory in a plane-wave PAW code, using RPBE, a GGA functional, with spin. DFT starts from a learned potential's guess (PET-MAD or PET-OMat) where that lies near the starting structure, and from the starting structure too where the guess goes far. A few collinear magnetic orders are tried wherever a moment survives, and the relaxation keeps the starting symmetry unless such an order lowers it. All this is at 0 K, for perfectly ordered crystals, without zero-point energy, spin–orbit coupling, a Hubbard U or long-range dispersion forces.", "caveats": ["Spin–orbit coupling, which is left out, may narrow this gap. In our tests on 186 insulators with lead, pooled over methods from PBE and r²SCAN to hybrids and G₀W₀, it took 0.3 eV off the gap in the median, and up to 1.4."]}, "structure": {"cell": {"a": 4.846, "b": 16.371, "c": 12.392}, "sites": [["Tl", "4c", 0, 0.2684, 0.25], ["Pb", "4a", 0, 0, 0], ["I", "4c", 0, 0.9235, 0.25], ["I", "8f", 0, 0.3673, 0.5529]], "relaxed_in": "RPBE", "starting_structure": "a measured one from the Crystallography Open Database", "before_relaxation": {"space_group": "Cmcm", "cell": {"a": 4.625, "b": 14.885, "c": 11.857}, "sites": [["Tl", "4c", 0, 0.2489, 0.25], ["Pb", "4a", 0, 0, 0], ["I", "4c", 0, 0.9224, 0.25], ["I", "8f", 0, 0.3564, 0.5565]]}}, "values": {"volume_Å3_per_atom": 49.16, "density_g_per_cm3": 5.35, "formation_energy_eV_per_atom": -0.695, "band_gap_eV": 2.43, "least_direct_gap_eV": 2.43, "magnetic_order": "none"}, "measured": ["Measured at an unlisted temperature: a = 4.625 Å, b = 14.885 Å and c = 11.857 Å (Zeitschrift für Naturforschung B 32, 975, 1977; COD 7221381). The relaxed volume is 20.4% larger. In the measured cell, the relaxed fractional coordinates put every atom within 0.29 Å of its measured place."], "notes_on_the_results": {"notes": ["Relaxed TlPbI₃: space group Cmcm, 10 atoms in the primitive cell, 49.16 Å³ per atom, 5.35 g/cm³", "Neighbours: Tl has 8 I (2 at 3.51, 2 at 4.09 and 4 at 4.10 Å, the nearest two 87° apart). Pb has 6 I (4 at 3.32 and 2 at 3.34 Å) [PbI₆ octahedron, angles 86 to 94°]. I1 has 2 Pb at 3.34 Å and 2 Tl at 3.51 Å. I2 has 2 Pb at 3.32 Å (94° apart) and 3 Tl (1 at 4.09 and 2 at 4.10 Å).", "The strongest bonds, judged by their lengths, form layers, and the shortest contact between those is Tl–I at 4.10 Å.", "Formation energy: −0.695 eV per atom, from hcp Tl (space group P6_3/mmc), fcc Pb (space group Fm-3m) and solid I₂ (space group Cmce).", "Magnetism: no moments survive from a start with parallel spins.", "Band gap (RPBE): 2.43 eV, direct, at the zone-boundary point k = (0, 1, 0). Spin–orbit coupling, which is left out, may narrow this gap. In our tests on 186 insulators with lead, pooled over methods from PBE and r²SCAN to hybrids and G₀W₀, it took 0.3 eV off the gap in the median, and up to 1.4. Here k is in the reciprocal axes of the conventional cell."]}, "run_times": {"this_calculation": ["RPBE single point (10 atoms, 24 k-points, spin-polarised): 23 s on 4 vCPUs (AMD EPYC).", "RPBE relaxation, 2 runs (10 atoms, 24 k-points): 27 s (2 steps) and 55 s (8 steps) on 4 vCPUs (AMD EPYC).", "RPBE relaxation (10 atoms, 96 k-points, 2 steps): 8 s on 16 vCPUs (AMD EPYC).", "RPBE single point with band energies, 2 runs (10 atoms, 24 k-points): 15 s (bands at 4 k-points) and 18 s (bands at 48 k-points) on 4 vCPUs (AMD EPYC).", "Together these used 11 vCPU-minutes."]}}